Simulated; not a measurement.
{"material": "amorphous Si₀.₉Al₀.₁O₁.₉₅ on InAlAs₂", "family": "amorphous insulators on silicon, germanium and other cubic channels", "design": {"channel": "InAlAs2", "host": "Si", "guest": "Al", "share": 0.1, "nitrogen": 0}, "what": "one cell of amorphous Si₀.₉Al₀.₁O₁.₉₅", "formula": "Al4O78Si36", "method": "Quenched from the melt with the learned potential PET-MAD, which also gave the vibrations, and relaxed with its cell in r²SCAN (our DFT code). The gap with vibrations is from one snapshot, so its difference from the gap at rest is noisy. A gap is at Γ. It passes over one filled level for every 20 anions, and up to as many empty ones that are spread over fewer than ten atoms. The optical permittivity is from r²SCAN in VASP.", "check_against_measurements": {"summary": "This method failed its check, against internal photoemission from one group on 12 channels and photoemission from seven groups on silicon. Between channels, a change in the insulator's conduction edge over the channel's valence edge was 0.68 eV off (root mean square), where 0.5 was allowed and predicting no change gives 0.70. A change of insulator was 0.69 eV off for electrons, against 0.64, and 0.87 for holes, against 0.92. Without silica, both were about twice as far off as predicting no change. Against internal photoemission, the conduction edges of insulators other than silica lay 0.5 eV too low on silicon, on average, and 0.5 eV too high on germanium. Barriers for holes were 0.7 eV too high on average, and Al₂O₃'s and HfO₂'s on silicon 0.9 to 2.3 eV too high. Nine of the alloy channels weren't compared, SiGe among them. The channel's gap, which the barrier for electrons subtracts, is unchecked, as are the density, the permittivity and the bonds.", "properties": {}}, "caveats": ["By our own rule, a cell is partly crystallised if its cations' strongest Bragg peak is over half a perfect crystal's. Glassy ones have 0.15 to 0.4 of it, and some lie between.", "The hybrid's gaps of these glasses can miss those of real films by about 2 eV either way. Silica's is 9.9 eV against a measured 8.9 (Afanas'ev and Stesmans, 2000)."], "quench_ps": 13.8, "partly_crystallised": false, "density_g_cm3": 2.31, "optical_permittivity_zz": 2.184, "gap_ev": {"r2scan": 5.558, "hse06": 6.68, "dielectric_dependent_pbe0": 9.633, "dielectric_dependent_pbe0_with_vibrations": 9.448}, "cations": {"Al": {"anions_around": 4.0, "median_bond_angstrom": 1.737}, "Si": {"anions_around": 4.0, "median_bond_angstrom": 1.616}}, "largest_force_left_ev_angstrom": 0.039, "structure_from_learned_potential": {"lattice_angstrom": [[11.935, 0.0, 0.0], [0.0, 11.935, 0.0], [0.0, 0.0, 11.935]], "sites_fractional": [["O", 0.245, 0.529, 0.3254], ["Si", 0.8676, 0.3135, 0.6725], ["O", 0.4363, 0.1258, 0.1976], ["O", 0.8075, 0.9841, 0.0999], ["O", 0.4358, 0.0573, 0.4965], ["O", 0.2441, 0.3281, 0.0601], ["Si", 0.2643, 0.2777, 0.7524], ["Al", 0.6407, 0.922, 0.7369], ["O", 0.8241, 0.2018, 0.1127], ["O", 0.0759, 0.8665, 0.8053], ["O", 0.0072, 0.63, 0.5247], ["Si", 0.8996, 0.4929, 0.2724], ["Si", 0.7671, 0.6463, 0.883], ["O", 0.9741, 0.8802, 0.0059], ["Si", 0.0709, 0.6023, 0.6444], ["Si", 0.2244, 0.0946, 0.9185], ["Si", 0.63, 0.0847, 0.9124], ["Si", 0.3163, 0.075, 0.1566], ["Si", 0.781, 0.7864, 0.2861], ["O", 0.1477, 0.9252, 0.5996], ["O", 0.4772, 0.9801, 0.7146], ["O", 0.4354, 0.5711, 0.4147], ["Si", 0.1024, 0.3739, 0.5785], ["O", 0.87, 0.0388, 0.3818], ["Al", 0.4522, 0.4329, 0.8475], ["O", 0.3481, 0.3145, 0.2632], ["O", 0.6898, 0.7094, 0.2254], ["Si", 0.7735, 0.599, 0.462], ["Si", 0.9205, 0.9152, 0.1253], ["O", 0.8549, 0.5464, 0.9099], ["O", 0.829, 0.7353, 0.797], ["O", 0.8963, 0.3722, 0.218], ["O", 0.8463, 0.5759, 0.1791], ["O", 0.8285, 0.4992, 0.3918], ["Si", 0.9593, 0.7503, 0.4881], ["Si", 0.0126, 0.9481, 0.8935], ["O", 0.6332, 0.9538, 0.8788], ["O", 0.4113, 0.8438, 0.5651], ["O", 0.9876, 0.5755, 0.7458], ["O", 0.8908, 0.3768, 0.7885], ["Si", 0.521, 0.447, 0.1156], ["Si", 0.4032, 0.9309, 0.4616], ["O", 0.2901, 0.8408, 0.7485], ["O", 0.8853, 0.1811, 0.6942], ["O", 0.5518, 0.3763, 0.7502], ["O", 0.738, 0.018, 0.688], ["O", 0.3422, 0.707, 0.2584], ["O", 0.4645, 0.8888, 0.3518], ["O", 0.0228, 0.2637, 0.0571], ["Si", 0.7982, 0.7456, 0.664], ["O", 0.3045, 0.0988, 0.0241], ["O", 0.5633, 0.2164, 0.5917], ["O", 0.3615, 0.1917, 0.7081], ["O", 0.6952, 0.0922, 0.2539], ["O", 0.3031, 0.9439, 0.1791], ["O", 0.144, 0.7128, 0.6649], ["O", 0.1728, 0.2842, 0.6523], ["O", 0.1313, 0.3792, 0.448], ["Si", 0.7357, 0.0243, 0.3631], ["Si", 0.5319, 0.643, 0.7542], ["O", 0.0863, 0.0385, 0.4085], ["O", 0.2178, 0.1538, 0.2089], ["Si", 0.1617, 0.839, 0.7061], ["O", 0.8843, 0.809, 0.2033], ["O", 0.7426, 0.3411, 0.6278], ["Al", 0.3514, 0.8465, 0.2707], ["O", 0.968, 0.3535, 0.5877], ["O", 0.5473, 0.3281, 0.1809], ["O", 0.4848, 0.4229, 0.99], ["O", 0.1911, 0.2216, 0.8656], ["O", 0.7393, 0.1496, 0.8613], ["O", 0.9114, 0.0109, 0.8323], ["O", 0.107, 0.0349, 0.9378], ["O", 0.1332, 0.3587, 0.2392], ["O", 0.8452, 0.7166, 0.4007], ["Si", 0.7396, 0.0995, 0.1263], ["Si", 0.1356, 0.4531, 0.3343], ["Si", 0.9881, 0.0631, 0.3162], ["Si", 0.5366, 0.5557, 0.502], ["O", 0.0253, 0.5298, 0.309], ["O", 0.0058, 0.9825, 0.2069], ["Si", 0.2363, 0.2892, 0.1886], ["Si", 0.1381, 0.9273, 0.464], ["O", 0.44, 0.5757, 0.8191], ["Si", 0.9544, 0.4831, 0.842], ["O", 0.9846, 0.1874, 0.2688], ["Si", 0.4128, 0.8552, 0.6992], ["O", 0.5201, 0.224, 0.3755], ["O", 0.7364, 0.6866, 0.0098], ["O", 0.6386, 0.5184, 0.119], ["Si", 0.8186, 0.0888, 0.7674], ["Si", 0.3675, 0.5799, 0.2955], ["O", 0.6323, 0.1063, 0.0456], ["Si", 0.4192, 0.0916, 0.7781], ["O", 0.644, 0.6103, 0.4349], ["O", 0.6545, 0.6188, 0.8109], ["O", 0.7215, 0.89, 0.3447], ["O", 0.6828, 0.81, 0.6523], ["O", 0.4333, 0.5194, 0.1934], ["O", 0.3058, 0.0353, 0.8288], ["O", 0.1457, 0.4938, 0.6261], ["Si", 0.7266, 0.618, 0.1281], ["O", 0.525, 0.6216, 0.6194], ["O", 0.5028, 0.7798, 0.7649], ["O", 0.5128, 0.1373, 0.8624], ["Si", 0.4665, 0.2474, 0.2533], ["O", 0.6546, 0.0653, 0.4619], ["Si", 0.5437, 0.1431, 0.4803], ["Al", 0.1248, 0.329, 0.9768], ["O", 0.2676, 0.9111, 0.4151], ["O", 0.3185, 0.3848, 0.8056], ["O", 0.0523, 0.8254, 0.4269], ["Si", 0.9387, 0.2575, 0.1603], ["O", 0.9017, 0.8091, 0.5957], ["O", 0.5653, 0.4268, 0.5312], ["O", 0.7925, 0.624, 0.594], ["O", 0.0627, 0.4413, 0.9088], ["Si", 0.6042, 0.342, 0.6326]]}, "structure_after_r2scan": {"lattice_angstrom": [[11.757, 0.137, -0.062], [0.137, 12.252, 0.192], [-0.062, 0.192, 11.816]], "sites_fractional": [["O", 0.2421, 0.5325, 0.3082], ["Si", 0.8693, 0.3189, 0.6687], ["O", 0.4408, 0.1314, 0.2031], ["O", 0.815, 0.0013, 0.1001], ["O", 0.4336, 0.055, 0.4969], ["O", 0.2385, 0.3237, 0.0587], ["Si", 0.2663, 0.2688, 0.7532], ["Al", 0.6539, 0.9356, 0.732], ["O", 0.8086, 0.2154, 0.1163], ["O", 0.0801, 0.8666, 0.8127], ["O", 0.0111, 0.6366, 0.5232], ["Si", 0.8969, 0.4931, 0.2749], ["Si", 0.7649, 0.6418, 0.8818], ["O", 0.9765, 0.8833, 0.0112], ["Si", 0.0727, 0.6052, 0.6465], ["Si", 0.2303, 0.091, 0.9228], ["Si", 0.6361, 0.0846, 0.9083], ["Si", 0.3218, 0.0798, 0.1606], ["Si", 0.7744, 0.7901, 0.2826], ["O", 0.1421, 0.9186, 0.6009], ["O", 0.4831, 0.9708, 0.7185], ["O", 0.4283, 0.5688, 0.413], ["Si", 0.1063, 0.3837, 0.5795], ["O", 0.8666, 0.0321, 0.3819], ["Al", 0.4582, 0.4215, 0.8473], ["O", 0.3459, 0.3144, 0.2634], ["O", 0.6851, 0.7143, 0.2211], ["Si", 0.7715, 0.6023, 0.4611], ["Si", 0.9226, 0.9219, 0.1286], ["O", 0.8576, 0.5457, 0.9135], ["O", 0.8232, 0.7323, 0.7959], ["O", 0.8903, 0.375, 0.2237], ["O", 0.8442, 0.5798, 0.1815], ["O", 0.8307, 0.5035, 0.3972], ["Si", 0.9568, 0.7533, 0.485], ["Si", 0.0208, 0.9492, 0.8994], ["O", 0.648, 0.9578, 0.8763], ["O", 0.417, 0.8446, 0.5667], ["O", 0.982, 0.575, 0.7413], ["O", 0.8777, 0.3859, 0.7827], ["Si", 0.5229, 0.4485, 0.118], ["Si", 0.4043, 0.9317, 0.462], ["O", 0.293, 0.8416, 0.7492], ["O", 0.8964, 0.1909, 0.6976], ["O", 0.559, 0.3655, 0.7519], ["O", 0.7529, 0.0268, 0.6835], ["O", 0.3456, 0.7118, 0.2559], ["O", 0.4669, 0.8903, 0.3529], ["O", 0.0121, 0.2681, 0.058], ["Si", 0.7926, 0.7487, 0.6614], ["O", 0.3139, 0.1062, 0.0261], ["O", 0.5629, 0.2114, 0.5947], ["O", 0.3546, 0.1774, 0.7028], ["O", 0.6884, 0.0917, 0.2539], ["O", 0.3093, 0.9515, 0.1815], ["O", 0.1431, 0.7113, 0.6762], ["O", 0.1736, 0.29, 0.6536], ["O", 0.1427, 0.3892, 0.45], ["Si", 0.7305, 0.0203, 0.3635], ["Si", 0.5284, 0.6316, 0.7521], ["O", 0.0846, 0.0397, 0.4125], ["O", 0.2186, 0.1548, 0.2109], ["Si", 0.1619, 0.8353, 0.7108], ["O", 0.879, 0.8167, 0.2019], ["O", 0.7426, 0.3357, 0.6161], ["Al", 0.3543, 0.8476, 0.2709], ["O", 0.9701, 0.3644, 0.5863], ["O", 0.5497, 0.3321, 0.1883], ["O", 0.4908, 0.4212, 0.9917], ["O", 0.1892, 0.213, 0.8647], ["O", 0.7441, 0.1511, 0.8582], ["O", 0.9235, 0.0195, 0.8344], ["O", 0.1164, 0.0285, 0.9491], ["O", 0.1298, 0.3564, 0.2421], ["O", 0.8413, 0.7176, 0.3974], ["Si", 0.7357, 0.1075, 0.1269], ["Si", 0.1382, 0.454, 0.3291], ["Si", 0.9847, 0.0623, 0.3174], ["Si", 0.5327, 0.5509, 0.5004], ["O", 0.0243, 0.528, 0.3059], ["O", 0.0096, 0.9817, 0.2123], ["Si", 0.2329, 0.2872, 0.1897], ["Si", 0.1352, 0.9258, 0.4643], ["O", 0.4369, 0.5592, 0.8111], ["Si", 0.95, 0.4817, 0.8371], ["O", 0.9747, 0.1845, 0.2683], ["Si", 0.4189, 0.8487, 0.7021], ["O", 0.5205, 0.2245, 0.3807], ["O", 0.7306, 0.6844, 0.0062], ["O", 0.6385, 0.5209, 0.1244], ["Si", 0.8294, 0.0964, 0.7661], ["Si", 0.3658, 0.584, 0.289], ["O", 0.6292, 0.1073, 0.0413], ["Si", 0.42, 0.0812, 0.7759], ["O", 0.64, 0.6036, 0.4305], ["O", 0.6544, 0.6072, 0.809], ["O", 0.7153, 0.8903, 0.3426], ["O", 0.6794, 0.8224, 0.651], ["O", 0.4317, 0.5221, 0.1891], ["O", 0.3113, 0.027, 0.8367], ["O", 0.1494, 0.4982, 0.6291], ["Si", 0.722, 0.621, 0.1288], ["O", 0.5253, 0.6178, 0.6154], ["O", 0.4987, 0.7623, 0.7692], ["O", 0.5163, 0.1321, 0.8524], ["Si", 0.4676, 0.2499, 0.2563], ["O", 0.652, 0.0589, 0.4656], ["Si", 0.5419, 0.1396, 0.4843], ["Al", 0.1188, 0.3212, 0.9736], ["O", 0.2667, 0.9097, 0.4161], ["O", 0.3278, 0.3649, 0.8095], ["O", 0.0483, 0.8299, 0.4236], ["Si", 0.9276, 0.2631, 0.1627], ["O", 0.8975, 0.8086, 0.5922], ["O", 0.5561, 0.4231, 0.5318], ["O", 0.786, 0.6319, 0.5927], ["O", 0.0628, 0.4312, 0.8962], ["Si", 0.6034, 0.335, 0.6302]]}, "run_times": ["r²SCAN and HSE06 on the channel's crystal in our DFT code (8 atoms): 322 s on 16 vCPUs (Intel Xeon).", "melt, quench and vibrations of the glass with PET-MAD, 6 runs (118 atoms): 2,426 to 2,746 s each on 4 vCPUs (AMD EPYC).", "r²SCAN relaxation of the glass in our DFT code, 6 runs (118 atoms): 82 to 181 s each on 16 vCPUs (AMD EPYC, Intel Xeon).", "levels of the glass in our DFT code, once with HSE06 and twice with dielectric-dependent PBE0, 6 runs (118 atoms): 219 to 574 s each on 16 vCPUs (AMD EPYC, Intel Xeon).", "melt and quench of the insulator on the channel with PET-MAD, 10 runs (262 atoms): 697 to 2,441 s each on 16 vCPUs (AMD EPYC, Intel Xeon).", "r²SCAN relaxation of the stack in our DFT code, 10 runs (262 atoms): 252 to 431 s each on 16 vCPUs (AMD EPYC, Intel Xeon)."]}